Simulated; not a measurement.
{"formula": "CrAs3", "space_group": "Im-3", "property": "magnetic ground state among collinear orders", "method": {"name": "r²SCAN", "program": "dft", "known_error": "On metals of V to Ni other than oxides and halides in our tests, it told rightly whether a magnet has a net moment or is an antiferromagnet in 82 of 96, made strong magnets' net moments 14% too large on average, and gave moments to 13 of 22 that have no magnetic order. Its competing phases and elements may have used any of our builds. Put on one zero, their energies agreed within 0.13 meV per atom in nine of ten, but about one magnetic run in fifty ended in another state."}, "notes": ["The moments are spins alone, and a site's is that within a sphere whose radius is about 0.4 of its atom's shortest bond.", "Moments that are too large can reverse the polarisation's sign, as they do in iron.", "r²SCAN puts the magnetic metals Cr, Fe and Co too low in energy beside many of their compounds, so one that has been made can seem unstable, most of all where that element is among its competing phases.", "In our tests r²SCAN made most magnetic metals' net moments too large, a few by over half. A weak moment can be several times too large, and even a large one may not be real."], "caution": "Some of these results are doubtful; see the notes after them.", "values": {"magnetic_order": "ferromagnetic", "kind_of_order_is_decided_in_this_method": true, "net_moment_μB_per_formula_unit": 2.98, "magnetisation_T": 0.43, "site_moments_μB": {"Cr": 2.77, "As": -0.04}, "spin_polarisation_at_fermi_level_percent": -86, "list_of_orders": [{"order": "parallel spins", "energy_meV_per_magnetic_atom": 0}, {"order": "spins opposed in 1/3 of the Cr–Cr pairs at 4.33 Å and 2/3 at 6.13 Å", "energy_meV_per_magnetic_atom": 13.7}, {"order": "spins opposed in 1/3 of the Cr–Cr pairs at 4.33 Å and half at 6.13 Å", "energy_meV_per_magnetic_atom": 16.4}, {"order": "spins opposed in 2/3 of the Cr–Cr pairs at 4.33 Å and 2/3 at 6.13 Å", "energy_meV_per_magnetic_atom": 24}, {"order": "spins opposed in all of the Cr–Cr pairs at 4.33 Å and none at 6.13 Å", "energy_meV_per_magnetic_atom": 54}]}, "structure": {"cell": {"a": 8.664}, "sites": [["Cr", "8c", 0.25, 0.25, 0.25], ["As", "24g", 0, 0.1416, 0.3537]], "relaxed_in": "r²SCAN", "starting_structure": "a calculated one, made by putting other elements into a structure from the Materials Project or the Crystallography Open Database and relaxing it with the learned potential PET-OMat"}, "ground_state": {"method": "r²SCAN", "program": "dft", "energy_above_hull_meV_per_atom": 1}, "notes_on_the_results": {"notes": ["By their coarse meshes of k-points, the list's energies can be several meV off.", "The polarisation is averaged over about 0.1 eV, and is negative since it favours the minority spin.", "This is the lowest state found from six collinear starts. The list's distances and energies, per Cr, are from rougher runs with fewer k-points, on the structure relaxed from parallel spins. With the two compared states relaxed and with the full k-points, the best other state lies 12.6 meV per Cr higher. The list leaves out the state without moments, which lies at +1917."]}}